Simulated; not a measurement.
{"formula": "Ti4Ta2In3N3", "space_group": "C2/c", "property": "orbital make-up of the electronic states", "method": {"name": "r²SCAN, with Löwdin's projections of the states", "program": "our DFT code", "known_error": "In our tests on 61 crystals, our DFT code and VASP agreed within 0.05 eV on a centre and 1 point on a share nine times in ten, but another choice of orbitals often changes a share by 10 to 60% of itself, and typically moves a centre by 0.1 eV, or by 0.3 for an early metal's d and 0.7 for a metal's p."}, "notes": ["Our DFT code projects the states on free atoms' orbitals, made orthogonal by Löwdin's method, and our own script averages over energy, so counts and shares are approximate.", "A shell's centre is the mean energy of the middle 80% of its filled states, over all its element's atoms, and its marks are the means around their 10% and 90% points. Its count includes its share of the bonds, so a formally empty shell has one too.", "What a shell has below the lowest energy that is counted, as in the 2s bands of N, O and F, is left out, so its count can be short.", "Energies are from the Fermi level, and states are counted down to −12 eV, or −17 for In 5s. A shell may have gaps between its marks, so its centre is a mean and needn't be a level. Weight in a distant band can pull a mark far out, and the centre too.", "Densities of states are of both spins, and are converged to about 5%, except beside narrow peaks and in dips. Those at the Fermi level are averaged over about 0.1 eV, so beside a steep edge they take in its tail.", "The rest of the states lies in shells that aren't named, such as most elements' outer s, or in no orbital, as between the atoms. Most metals' empty p shells aren't projected on, so their neighbours' counts and shares take in part of that weight.", "These states are calculated without spin–orbit coupling, which would split In 5p and Ta 5d."], "values": {"filled_shells": {"Ti 3d": {"electrons_per_atom": 2.8, "centre_eV": -2.6, "lower_mark_eV": -6.5, "upper_mark_eV": -0.4}, "Ta 5d": {"electrons_per_atom": 3.7, "centre_eV": -3.29, "lower_mark_eV": -7.0, "upper_mark_eV": -0.6}, "In 5s": {"electrons_per_atom": 1.1, "centre_eV": -6.29, "lower_mark_eV": -9.6, "upper_mark_eV": -2.7}, "In 5p": {"electrons_per_atom": 2.3, "centre_eV": -3.64, "lower_mark_eV": -7.9, "upper_mark_eV": -1.5}, "N 2p": {"electrons_per_atom": 4.1, "centre_eV": -6.3, "lower_mark_eV": -7.5, "upper_mark_eV": -5.0}}, "states_at_the_fermi_level_per_eV_per_atom": 0.48, "mean_states_per_eV_per_atom_in_ranges_from_the_fermi_level": {"−1.5 to 0 eV": 0.36, "−0.3 to 0 eV": 0.39, "0 to 0.3 eV": 0.57, "0 to 1.5 eV": 0.73}, "shares_at_the_fermi_level_percent": {"Ti 3d": 62, "Ta 5d": 24, "In 5p": 6, "N 2p": 3, "the rest": 4}, "states_at_the_fermi_level_per_eV_per_atom_of_its_element": {"Ti 3d": 0.89, "Ta 5d": 0.69, "In 5s": 0.008, "In 5p": 0.12, "N 2p": 0.064}}, "structure": {"cell": {"a": 9.225, "b": 5.335, "c": 14.537, "beta": 102.19}, "sites": [["Ti", "8f", 0.1102, 0.0825, 0.0814], ["Ti", "8f", 0.2226, 0.0837, 0.4186], ["Ta", "8f", 0.0563, 0.4164, 0.9182], ["In", "4e", 0, 0.9179, 0.25], ["In", "8f", 0.1675, 0.4156, 0.2502], ["N", "4c", 0.25, 0.25, 0], ["N", "8f", 0.0855, 0.2439, 0.4999]], "relaxed_in": "r²SCAN", "starting_structure": "a calculated one from the Open Quantum Materials Database"}, "ground_state": {"method": "r²SCAN", "program": "our DFT code", "energy_above_hull_meV_per_atom": 64, "magnetic_order": "none"}, "notes_on_the_results": {"notes": ["Within 1.5 eV of the Fermi level the density of states, per eV and atom and averaged over about 0.1 eV, is highest (0.98) at +1.05 eV. Within 1.5 eV of the Fermi level it is lowest (0.24) at −1.25 eV."]}, "run_times": {"this_property": ["Our DFT code, r²SCAN single point with density of states (24 atoms, 192 k-points, 980-point k-mesh for the density of states): 4.3 min on 16 vCPUs (Intel Xeon)."]}}